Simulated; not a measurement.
{"formula": "CsCl5", "space_group": "C2/m", "property": "band gap", "method": {"name": "HSE06, without phonons or spin–orbit coupling, but for the values that name the coupling", "program": "dft", "known_error": "In our tests on 150 semiconductors to which it gave 1 to 4 eV, HSE06 missed the measured gap by 0.3 eV on average, and was up to about 1 eV too narrow in ionic ones."}, "notes": ["Coordinates of k are in the reciprocal axes of the conventional cell.", "The remaining notes are on the crystal's structure and ground state.", "DFT overbinds the Cl₃⁻ ion. In our test of the free ion, Cl⁻ and Cl₂ bind by 1.07 eV in CCSD(T), but by 1.50 in r²SCAN and 1.29 in HSE06. So a crystal that holds it can seem more stable than it is, by about that difference for each ion. In our tests on three salts of Br₃⁻ and I₃⁻, which are measured from the solid halogens, r²SCAN and HSE06 differed by under 0.1 eV, against 0.6 to 0.7 for those of F₃⁻."], "values": {"band_gap_eV": 3.5, "gap_type": "indirect", "valence_top_at": "zone-boundary point k = (0.5, 0.5, −0.5)", "conduction_bottom_at": "zone-boundary point k = (0, 0, 0.5)", "least_direct_gap_eV": 3.6, "least_direct_gap_at": "zone-boundary point k = (1, 0, −0.5)", "band_gap_with_spin_orbit_eV": 3.5}, "structure": {"cell": {"a": 9.228, "b": 6.572, "c": 7.313, "beta": 125.8}, "sites": [["Cs", "2a", 0, 0, 0], ["Cl", "2c", 0, 0, 0.5], ["Cl", "4i", 0.2833, 0, 0.8272], ["Cl", "4i", 0.4417, 0, 0.5841]], "relaxed_in": "r²SCAN+rVV10", "starting_structure": "a calculated one from the Alexandria database"}, "ground_state": {"method": "r²SCAN+rVV10", "program": "dft", "energy_above_hull_meV_per_atom": 0, "band_gap_eV": 2.5, "magnetic_order": "none"}, "notes_on_the_results": {"notes": ["Spin–orbit coupling doesn't change the gap in r²SCAN on this structure, and so is taken not to change HSE06's.", "The remaining notes are on the crystal's structure and ground state.", "The crystal's relaxation began in space group Cm with 6 atoms in the primitive cell, and ended within 0.03 Å of the higher symmetry of space group C2/m."]}, "run_times": {"this_property": ["HSE06 single point with band energies (6 atoms, 48 k-points, bands at 6 k-points): 19 s on 16 vCPUs (Intel Xeon).", "r²SCAN single point, 2 runs (6 atoms): 12 s (48 k-points) and 25 s (245 k-points) on 4 vCPUs (Intel Xeon).", "r²SCAN single point with band energies, 4 runs (6 atoms, 48 k-points): from 13 s (bands at 10 k-points) to 26 s (bands at 114 k-points) on 4 vCPUs (Intel Xeon), summing to 75 s.", "r²SCAN+SOC single point with band energies (6 atoms, 48 k-points, with a search for the band edges over many further k-points): 8 s on 16 vCPUs (AMD EPYC).", "Together these used 15 vCPU-minutes.", "Of these, the runs added for a study of the band edges with spin–orbit coupling (methods run: r²SCAN, r²SCAN+SOC) used 9.6 vCPU-minutes.", "A calculation may also rest on runs that weren't added for it."]}}